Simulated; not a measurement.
{"formula": "MgCr2O7", "space_group": "P2_1", "property": "relaxed structure and formation energy", "method": {"name": "r²SCAN", "program": "dft", "known_error": "On oxides and halides in our tests, it missed measured formation enthalpies by 0.07 eV per atom and volumes by 1% on average. Its competing phases and elements may have used any of our builds. Put on one zero, their energies agreed within 0.13 meV per atom in nine of ten, but about one magnetic run in fifty ended in another state."}, "notes": ["The hull is built from a list of measured and predicted phases of these elements, in the same method. Most of those were relaxed by a learned potential and then loosely by DFT, which in a few left the potential's cell as it was.", "In our tests the cohesive energies of 22 transition metals missed by 0.4 eV per atom on average, and a compound carries its elements' errors in proportion.", "A label such as Cr1 counts that element's sites, in the structure's order.", "The formation energy is relative to hcp Mg, antiferromagnetic bcc Cr and O₂ molecules.", "In a chromate or an alkali metal's vanadate, the gap in r²SCAN can be too wide, as four were by 15 to 23% in our tests."], "caution": "Some of these results are doubtful; see the notes after them.", "values": {"formation_energy_eV_per_atom": -1.986, "energy_above_hull_meV_per_atom": 54, "cohesive_energy_eV_per_atom": 4.84, "band_gap_eV": 2.51, "gap_is_direct": false, "least_direct_gap_eV": 2.53, "density_g_per_cm3": 2.78, "volume_Å3_per_atom": 14.33, "magnetic_order": "none", "dimensions_of_bonding": 3, "is_polar": true, "nearest_neighbours_Å": {"Cr–O": 1.56, "Mg–O": 2.0}, "neighbours": {"Mg": "7 O (5 at 2.00 to 2.19 and 2 at 2.50 to 2.57 Å) [distorted MgO₇ pentagonal bipyramid]", "Cr1 and Cr2": "4 O at 1.56 to 1.79 Å [CrO₄ tetrahedron, uneven bonds, angles 105 to 112°]", "O1 and O4": "1 Cr at 1.62 to 1.63 Å and 2 Mg (1 at 2.09 to 2.11 and 1 at 2.50 to 2.57 Å)", "O2, O3 and O7": "1 Cr at 1.60 to 1.63 Å and 1 Mg at 2.00 to 2.19 Å", "O5": "2 Cr at 1.72 and 1.79 Å (131° apart)", "O6": "1 Cr at 1.56 Å"}, "shortest_distances_of_other_pairs_Å": {"Mg–Cr": 3.16, "Cr–Cr": 3.19, "Mg–Mg": 3.86}, "lowest_mixture_of_other_formulas": [{"formula": "MgCrO4", "space_group": "Cmcm", "share_of_atoms": 0.6, "formation_energy_eV_per_atom": -2.278, "structure_is_from": "the Materials Project"}, {"formula": "Cr5O12", "space_group": "Pbcn", "share_of_atoms": 0.34, "formation_energy_eV_per_atom": -1.969, "structure_is_from": "the Materials Project"}, {"formula": "O2", "space_group": "C2/m", "share_of_atoms": 0.06, "formation_energy_eV_per_atom": -0.028, "structure_is_from": "the Materials Project"}], "energy_above_that_mixture_meV_per_atom": 52}, "structure": {"cell": {"a": 6.669, "b": 6.744, "c": 6.56, "beta": 103.74}, "sites": [["Mg", "2a", 0.0299, 0, 0.1471], ["Cr", "2a", 0.0828, 0.5017, 0.348], ["Cr", "2a", 0.4384, 0.5818, 0.7591], ["O", "2a", 0.0316, 0.6904, 0.1894], ["O", "2a", 0.0592, -0.0009, 0.4865], ["O", "2a", 0.2784, 0.498, 0.8899], ["O", "2a", 0.0477, 0.3064, 0.1996], ["O", "2a", 0.3334, 0.5097, 0.4933], ["O", "2a", 0.4433, 0.8136, 0.7669], ["O", "2a", 0.3317, 0.9881, 0.1595]], "relaxed_in": "r²SCAN", "before_relaxation": {"source": "a calculated one from the Materials Project", "space_group": "P2_1", "cell": {"a": 6.4, "b": 6.588, "c": 7.717, "beta": 109.14}, "sites": [["Mg", "2a", 0.1101, 0, 0.1514], ["Cr", "2a", 0.1025, 0.5182, 0.2905], ["Cr", "2a", 0.3493, 0.5599, 0.7178], ["O", "2a", 0.0579, 0.6486, 0.0911], ["O", "2a", 0.1258, 0.0032, 0.6692], ["O", "2a", 0.1261, 0.445, 0.7343], ["O", "2a", 0.186, 0.2869, 0.2658], ["O", "2a", 0.2869, 0.6415, 0.4829], ["O", "2a", 0.4098, 0.7481, 0.8541], ["O", "2a", 0.4315, 0.9096, 0.2343]]}}, "notes_on_the_results": {"notes": ["DFT reaches this structure both by itself and after a learned potential has taken the relaxation's first steps. No distortion of lower symmetry was looked for, except any that an order of spins or orbitals brings, so the crystal may be unstable against one.", "The crystal's relaxation moved far from the starting structure.", "Through its 7 O, Mg shares edges with 2 Mg and 1 Cr, and corners with 5 Cr. Through its 4 O, Cr1 shares an edge with 1 Mg, and corners with 3 Mg and 1 Cr (Cr–O–Cr 131°). Through its 4 O, Cr2 shares corners with 2 Mg and 1 Cr (Cr–O–Cr 131°).", "The crystal lies 54 meV per atom above another structure of this formula, one from our own calculations in space group R-3. That structure has a formation energy of −2.040 eV per atom and 16.6 Å³ per atom, and is listed with 10 atoms in its primitive cell. On its own mesh of k-points, that structure's gap is 2.9 eV in r²SCAN.", "No lower state came from starting with parallel or opposed spins.", "The band gap is indirect, from Γ to the zone-boundary point k = (0, 0, 0.5). The least direct gap lies at the zone-boundary point k = (0, 0, 0.5). Here k is in the reciprocal axes of the conventional cell."]}, "run_times": {"relaxation_and_ground_state": ["The learned potential PET-OMat, first guess at the structure, which DFT may not use (20 atoms): 17 s on 4 vCPUs (AMD EPYC).", "r²SCAN single point, 3 runs (20 atoms): from 10 s (3×3×3 k-mesh, light settings) to 31 s (36 k-points, spin-polarised) on 4 vCPUs (AMD EPYC), summing to 66 s.", "r²SCAN single point, 6 runs: from 10 s (20 atoms, 144 k-points) to 14 s (20 atoms, 60 k-points, spin-polarised, light settings) on 16 vCPUs (AMD EPYC), summing to 76 s.", "r²SCAN relaxation, 3 runs (20 atoms): from 7 s (3×3×3 k-mesh, 2 steps) to 27 s (36 k-points, 11 steps) on 16 vCPUs (AMD EPYC), summing to 52 s.", "r²SCAN single point with band energies, 2 runs (20 atoms, 36 k-points): 12 s (bands at 32 k-points) and 16 s (bands at 99 k-points) on 16 vCPUs (AMD EPYC).", "r²SCAN single point with band energies (20 atoms, 36 k-points, bands at 11 k-points): 13 s on 4 vCPUs (AMD EPYC).", "Together these used 48 vCPU-minutes."]}}